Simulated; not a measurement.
{"formula": "Ca2Rh2In", "space_group": "Immm", "property": "Bader charges", "method": {"name": "r²SCAN, with Bader's analysis of the density", "program": "our DFT code", "known_error": "In our tests on over 100 crystals, our DFT code's and VASP's mean charges of an element differed by 0.01 e in the median, and by about 0.3 e at most, in perchlorates, where our DFT code's match a calculation with all the electrons."}, "notes": ["A Bader charge is not an oxidation state: in a salt it's usually smaller, and in an alloy it also counts how the atoms share the space.", "Our own script averages the atoms' charges, and gives any maximum of the density on a bond between two like atoms of a non-metal or metalloid to those atoms.", "Electrons between the atoms, as in an electride, count as an atom's unless the density has a maximum there."], "values": {"mean_charges_e": {"Ca": 1.34, "Rh": -1.31, "In": -0.05}, "mean_basin_volumes_Å3": {"Ca": 14.2, "Rh": 28.1, "In": 24.9}}, "structure": {"cell": {"a": 4.248, "b": 5.875, "c": 8.786}, "sites": [["Ca", "4i", 0, 0, 0.296], ["Rh", "4g", 0, 0.2809, 0], ["In", "2b", 0, 0.5, 0.5]], "relaxed_in": "r²SCAN", "starting_structure": "a calculated one from the Open Quantum Materials Database"}, "ground_state": {"method": "r²SCAN", "program": "our DFT code", "energy_above_hull_meV_per_atom": 0, "magnetic_order": "none"}, "run_times": {"this_property": ["Our DFT code, r²SCAN single point with Bader charges (5 atoms, 864 k-points): 20 s on 4 vCPUs (AMD EPYC)."]}}